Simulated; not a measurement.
{"formula": "HfTiCoRh", "space_group": "F-43m", "property": "magnetocrystalline anisotropy and orbital moments", "method": {"name": "r²SCAN with spin–orbit coupling, by second variation with a local stand-in for r²SCAN's exchange–correlation kernel in the spins' response", "program": "dft", "known_error": "We haven't tested its orbital moments against measurements."}, "notes": ["Orbital moments are means over a site's atoms, within atomic spheres, in second variation, and positive where parallel to the atom's spin.", "The finest k-mesh has 729 points, with 47 empty bands and a smearing of 0.1 eV.", "The remaining notes are on the crystal's structure and ground state.", "r²SCAN puts the magnetic metals Cr, Fe and Co too low in energy beside many of their compounds, so one that has been made can seem unstable, most of all where that element is among its competing phases.", "r²SCAN can give a metal moments that are too large, or that the real one lacks, and can choose the wrong order."], "structure": {"cell": {"a": 6.281}, "sites": [["Hf", "4a", 0, 0, 0], ["Ti", "4b", 0.5, 0.5, 0.5], ["Co", "4c", 0.25, 0.25, 0.25], ["Rh", "4d", 0.75, 0.75, 0.75]], "relaxed_in": "r²SCAN", "starting_structure": "a calculated one from the Alexandria database"}, "values": {"anisotropy_constant_MJ_per_m3": null, "spin_magnetisation_T": 0.33, "orbital_moments_μB": {"spins along a": {"Hf": 0.003, "Ti": 0.019, "Co": 0.053, "Rh": 0.018}}}, "ground_state": {"method": "r²SCAN", "program": "dft", "energy_above_hull_meV_per_atom": 97, "magnetic_order": "ferromagnetic"}, "notes_on_the_results": {"notes": ["Spin–orbit coupling is added to the collinear state by second variation. In r²SCAN the spin moments within atomic spheres are Hf −0.06, Ti 0.12, Co 1.57, Rh 0.33 μB.", "The crystal and its order are cubic, so to second order in the coupling no direction is favoured. The fourth-order constant that is left isn't calculated. In a metal it is usually some hundredths of a MJ/m³, but can be much more where an atom has a large orbital moment."]}, "run_times": {"this_property": ["r²SCAN single point with force-theorem magnetic anisotropy (4 atoms, 9×9×9 k-mesh, spin-polarised): 46 s on 4 vCPUs (Intel Xeon)."]}}